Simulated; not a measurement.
{"formula": "AlNbO4", "space_group": "C2/m", "property": "point defect", "of": {"defect": "Mg on Al's site"}, "method": {"name": "HSE06 supercell at one k-point, with the atoms held where r²SCAN left them after a search in PBEsol, and corrected for its size", "program": "VASP 6.6.1, with our DFT code for the band gap and the permittivities, and pydefect 0.10.1 for the correction", "known_error": "Only two deep acceptors' levels were checked, which were 0.06 and 0.13 eV deeper than measured; it binds localised holes less deeply than our study in r²SCAN, by up to 2 eV in the widest gaps."}, "notes": ["Charges from +1 to −1 were calculated, in a supercell of 96 atoms whose images lie 9.9 Å apart. There, at one mean-value k-point, away from Γ, VASP relaxed eight defect structures with PBEsol, and then, with r²SCAN, the best at each charge that the defect held. A relaxation stops, often at its first step in the second functional, once it is predicted to gain under 4 meV more in the first or 8 meV in the second, and that gain is counted. One that runs out of steps may have up to 50 meV left. The size correction (after Kumagai and Oba) uses a static permittivity of 9.6 to 15.5 by axis.", "This Mg has no valence electron left to give once the defect's charge is −1, so at +1 the further holes are on the host's atoms, some of which may have formed a new bond. Only the nearest neighbours are listed, so longer bonds may be left out.", "In such a compound of Nb, HSE06's gap may be too wide as well as too narrow, and the levels' depths err with it.", "The remaining notes are on the crystal's structure and ground state.", "In a wide-gap oxide of Ti, V, Nb, Ta, Mo or W, the gap in r²SCAN is typically 0 to 15% below the measured edge of absorption, by our tests."], "caution": "Some of these results are doubtful; see the notes after them.", "structure": {"cell": {"a": 12.135, "b": 3.766, "c": 6.482, "beta": 107.77}, "sites": [["Al", "4i", 0.2021, 0, 0.3235], ["Nb", "4i", 0.1047, 0, 0.7369], ["O", "4i", 0.0572, 0, 0.3624], ["O", "4i", 0.1409, 0, 0.0265], ["O", "4i", 0.2631, 0, 0.6418], ["O", "4i", 0.3575, 0, 0.2964]], "relaxed_in": "r²SCAN", "starting_structure": "a calculated one from the Materials Project"}, "values": {"host_band_gap_eV": 5.12, "stable_charges": [1, -1], "transition_levels": [{"charges": "+1/-1", "above_valence_band_eV": 0.89, "below_conduction_band_eV": 4.23}]}, "ground_state": {"method": "r²SCAN", "program": "our DFT code", "energy_above_hull_meV_per_atom": 0, "magnetic_order": "none"}, "notes_on_the_results": {"notes": ["VASP then ran HSE06 on three of the defect's structures and on the perfect cell, with the atoms held. Those are the states that were stable in r²SCAN or might become so, and the hybrid hasn't tested any other charge. The valence-band top is the perfect cell's highest level, moved by r²SCAN's step from its k-point to the true top, and the gap of 5.1 eV is HSE06's by our DFT code.", "As the Fermi level rises through the gap, the defect's charge goes from +1 to −1. (+1/−1) lies 0.89 eV above the valence-band top and 4.23 eV below the conduction-band bottom. It takes more than one electron at once (negative U), and there the charge 0 lies 0.26 eV higher.", "Counting from the valence-band top, the study from r²SCAN's energies, in the same gap, has (+1/0) unsettled at 0.67 eV; (0/−1) at 1.03 eV. That study's energy at a charge of 0 isn't plain r²SCAN's, whose self-interaction tends to spread a carrier. The trapped hole's energy is taken from its orbital, as calculated in the same structure without that carrier.", "At a charge of −1, it has 6 O at 1.92 to 2.10 Å, where Al had 6 O at 1.84 to 1.97 Å. At a charge of +1, it has 6 O at 1.96 to 2.06 Å, where Al had 6 O at 1.84 to 1.97 Å, and one O atom has moved 0.9 Å off its site.", "At a charge of +1, HSE06 leaves a force of 1.0 eV/Å, net of any in the perfect cell, on an atom, so that state might gain up to some tenths of an eV by relaxing. With self-interaction taken out, the study in r²SCAN traps a hole 1.03 eV from the valence-band top, at a charge of 0. Methods can differ by half an eV or more on such a carrier, even on one structure."]}, "run_times": {"this_property": ["Our DFT code, r²SCAN single point (12 atoms, 72 k-points): 6 s on 4 vCPUs (AMD EPYC).", "Our DFT code, HSE06 single point with band energies (12 atoms, 36 k-points, bands at 6 k-points): 28 s on 16 vCPUs (AMD EPYC).", "Our DFT code, r²SCAN single point with band energies (12 atoms, 128 k-points, bands at 4 k-points): 8 s on 4 vCPUs (AMD EPYC).", "Our DFT code, r²SCAN DFPT Γ-point phonons, permittivity and Born charges with their ground state (12 atoms, 72 k-points, further k-points of its own for the field's response): 14 s on 16 vCPUs (AMD EPYC).", "pydefect, finite-size charge corrections, 17 runs: 2 to 5 s each on 4 vCPUs (Intel Xeon), summing to 46 s.", "Its runs, timed or not, include those on the perfect crystal, and the semilocal search for the defect's structures."]}}